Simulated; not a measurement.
{"formula": "Zn4Te3Se", "space_group": "P-43m", "property": "barrier to an atom's migration", "of": {"atom": "Se", "mechanism": "interstitial", "path": "the easiest"}, "method": {"name": "r²SCAN+rVV10 in a supercell, on paths from nudged elastic bands in the learned potential PET-MAD", "program": "The DFT code, with UPET 0.3.1 and ASE 3.30 for the paths", "known_error": "For insulators' own interstitials we have compared only four barriers with measurements, and plain r²SCAN was 0.2 to 0.4 eV too low for F in three fluorites, and 0.06 for Ag in AgBr."}, "notes": ["The barrier is the least energy, above the lowest form of one isolated interstitial, at which the hops that were found join into an endless path. The energy to make the interstitial, its binding to other defects, and zero-point motion are left out.", "The supercell has 64 atoms and repeats every 11.9 Å, with the crystal's lattice held. The supercell is neutral, but its interstitial may pass charge to the crystal's bands, and a real one may be charged.", "The potential's own values and the hops' lengths come from structures that the learned potential PET-MAD relaxed and DFT didn't. The potential was trained on r²SCAN.", "The limiting hop is that of DFT's path, and needn't be the one that sets the potential's own barrier.", "For such a defect a potential can be much farther from DFT than for a simple ion in a salt.", "Fixed settings of the search for hops, unless a run says otherwise: BFGS relaxes the defect's forms to 0.015 eV/Å or for 150 steps, whichever comes first. A band starts with 5 to 9 images between its ends, and has springs of 1 eV/Å² and the improved tangent. FIRE moves it to 0.3 eV/Å or for 25 steps, and then, with its top image climbing and looser limits for the others, to 0.04 eV/Å or for 80 steps. A band that passes a resting place is split there. A top image that hasn't settled is then moved on its own, by BFGS. A hop is given up if its ends relax to other places, if over 0.12 eV/Å is left on its top image, or if an atom jumps over 2.2 Å between images. In a larger cell BFGS relaxes each form and saddle to 0.01 eV/Å or for 110 steps, with a saddle kept from moving along its band. Any band still running 120 minutes into the search is stopped, and so is any relaxation at 180 minutes.", "Fixed settings of DFT's correction of a hop: it takes up to 10 quasi-Newton steps, which start from the potential's force constants and move no atom over 0.2 Å. They end once the next is predicted to change the energy by under 0.02 eV, or 0.06 after the last that is allowed, and that change is added. A saddle whose first forces reach 0.15 eV/Å (rms) is also tested by a step off it, if any step is left.", "The values leave out spin–orbit coupling.", "The remaining notes are on the crystal's structure and ground state.", "The gap in r²SCAN+rVV10 is typically 20 to 30% too narrow, by our tests.", "With spin–orbit coupling a gap in r²SCAN+rVV10 is usually too narrow, so it needn't be nearer the real one than the gap without."], "caution": "Some of these results are doubtful; see the notes after them.", "structure": {"cell": {"a": 5.974}, "sites": [["Zn", "4e", 0.2406, 0.2406, 0.2406], ["Te", "3c", 0, 0.5, 0.5], ["Se", "1a", 0, 0, 0]], "relaxed_in": "r²SCAN+rVV10", "starting_structure": "an ordered model of a disordered alloy, made by putting other elements into a structure from the Materials Project or the Crystallography Open Database and relaxing it with the learned potential PET-OMat"}, "values": {"barrier_eV": 0.78, "path_crosses_the_crystal": "in all three directions", "hops_calculated_in_DFT": [{"between": "form B and form B", "length_Å": 1.52, "saddle_above_the_lowest_form_eV": 0.48}, {"between": "form B and form B", "length_Å": 1.25, "direction": "along ⟨110⟩", "saddle_above_the_lowest_form_eV": 0.66}, {"between": "form B and form B", "length_Å": 1.5, "direction": "along ⟨110⟩", "saddle_above_the_lowest_form_eV": 0.78}], "energy_above_the_lowest_form_eV": {"form A": 0.0, "form B": 0.38}, "neighbours_of_the_moving_atom": {"at_the_limiting_saddle": "1 Zn at 2.29 Å and 2 Te at 2.71 to 2.75 Å", "nearest_other_atom_there": "Zn at 3.07 Å", "nearest_Zn_there_had_they_not_moved": "1.77 Å"}, "by_the_learned_potential_alone": {"barrier_without_size_correction_eV": 0.48, "energies_along_the_limiting_hop_without_size_correction_eV": [0.18, 0.26, 0.37, 0.41, 0.38, 0.26, 0.19], "limiting_hop_bows_by_Å": 0.2}}, "ground_state": {"method": "r²SCAN+rVV10", "program": "dft", "energy_above_hull_meV_per_atom": 18, "magnetic_order": "none"}, "notes_on_the_results": {"notes": ["As the potential relaxes it in this supercell, without DFT, the interstitial can rest in several forms. Form A is a pair of Se atoms 2.34 Å apart, in place of one on a site of Se. Form B, which is 0.17 eV higher, is at (0.11, 0.29, 0.57), with 2 Zn at 2.37 to 2.48 Å and 1 Te at 2.53 Å (1 atom of Te has moved 1.2 Å).", "For the lowest interstitial and 1 of the other saddles, DFT's energy is that of a structure which the potential relaxed and DFT didn't, since DFT's forces on it were already small.", "The barrier isn't corrected for the strain between the defect and its periodic copies, which is often worth 0.1 eV. The potential's correction, from a cell of 256 atoms (20.7 Å), wasn't applied, since the potential is too far from r²SCAN+rVV10 here.", "The interstitial and the saddle were both started with a spin, and ended with none.", "On the potential's interstitial and saddle, r²SCAN+rVV10 found forces of 0.06 eV/Å (rms). Relaxing the saddle in r²SCAN+rVV10 moved atoms by up to 0.20 Å. That took 1 step for the saddle.", "In the supercell the potential has 0.48 eV for the saddle that limits its own easiest path, and on the same structures, with no atom moved, a second potential, PET-OMat, has 0.50 eV.", "The search follows a limited number of forms and hops, and can miss a lower path. Of 7 candidate hops, 6 were followed to a saddle, and 1 of those proved to be several hops in a row."]}, "run_times": {"this_property": ["The learned potential PET-MAD, relaxations and nudged elastic bands for an interstitial's hops (65 atoms, at least 6 paths, minima and saddles relaxed again with 257 atoms): 3.3 min on 16 vCPUs (Intel Xeon).", "The learned potential PET-MAD, finite-difference Hessian to precondition DFT's steps, 5 runs (65 atoms): 41 to 84 s each on 4 vCPUs (AMD EPYC), summing to 5.5 min.", "r²SCAN+rVV10 single point, 8 runs (65 atoms, 1 k-point, spin-polarised): 25 to 29 s each on 16 vCPUs, summing to 3.5 min.", "Together these used 2.2 vCPU-hours."]}}